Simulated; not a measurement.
{"formula": "NiRh6Ga5", "space_group": "Immm", "property": "relaxed structure and formation energy", "method": {"name": "r²SCAN", "program": "dft", "known_error": "On magnetic metals in our tests, it missed measured formation enthalpies by 0.08 eV per atom and volumes by 2% on average. Its competing phases and elements may have used any of our builds. Put on one zero, their energies agreed within 0.13 meV per atom in nine of ten, but about one magnetic run in fifty ended in another state."}, "notes": ["A learned potential took the relaxation's first steps, and DFT finished it. No distortion of lower symmetry was looked for, except any that an order of spins or orbitals brings, so the crystal may be unstable against one.", "The hull is built from a list of measured and predicted phases of these elements, in the same method. Most of those were relaxed by a learned potential and then loosely by DFT, which in a few left the potential's cell as it was.", "In our tests the cohesive energies of 22 transition metals missed by 0.4 eV per atom on average, and a compound carries its elements' errors in proportion.", "The states at the Fermi level are averaged over about 0.1 eV.", "A label such as Rh1 counts that element's sites, in the structure's order.", "The formation energy is relative to ferromagnetic fcc Ni, fcc Rh and α-Ga.", "Our list of phases has no other structure of this formula, so none was compared.", "r²SCAN can give a metal moments that are too large, or that the real one lacks, and can choose the wrong order."], "values": {"formation_energy_eV_per_atom": -0.647, "energy_above_hull_meV_per_atom": 0, "cohesive_energy_eV_per_atom": 4.94, "band_gap_eV": 0.0, "states_at_fermi_level_per_eV_per_atom": 0.26, "unenhanced_sommerfeld_coefficient_mJ_per_K2_per_mol_of_atoms": 0.61, "density_g_per_cm3": 10.64, "volume_Å3_per_atom": 13.33, "magnetic_order": "antiferromagnetic", "kind_of_order_is_decided_in_this_method": true, "net_moment_μB_per_formula_unit": 0.0, "dimensions_of_bonding": 3, "is_polar": false, "nearest_neighbours_Å": {"Rh–Ga": 2.54, "Ni–Rh": 2.6}, "neighbours": {"Ni": "8 Rh (4 at 2.60 and 4 at 2.61 Å) and 6 Ga (4 at 2.94 and 2 at 2.99 Å)", "Rh1": "6 Ga (2 at 2.54 and 4 at 2.58 Å), 2 Ni at 2.60 Å and 6 Rh (1 at 2.94, 4 at 3.00 and 1 at 3.03 Å)", "Rh2": "7 Ga at 2.57 to 2.62 Å, 1 Ni at 2.61 Å and 6 Rh (3 at 2.96, 2 at 3.00 and 1 at 3.02 Å)", "Ga1": "8 Rh (4 at 2.58 and 4 at 2.59 Å), 2 Ni at 2.99 Å and 4 Ga at 3.00 Å", "Ga2": "8 Rh (2 at 2.57 and 6 at 2.58 Å) and 6 Ga (2 at 2.99, 2 at 3.00 and 2 at 3.03 Å)", "Ga3": "8 Rh (2 at 2.54, 4 at 2.60 and 2 at 2.62 Å), 2 Ni at 2.94 Å and 4 Ga (2 at 2.99 and 2 at 3.03 Å)"}, "lowest_mixture_of_other_formulas": [{"formula": "NiRh4Ga3", "space_group": "R-3m", "share_of_atoms": 0.667, "formation_energy_eV_per_atom": -0.594, "structure_is_by_analogy": true}, {"formula": "RhGa", "space_group": "Pm-3m", "share_of_atoms": 0.333, "formation_energy_eV_per_atom": -0.727, "structure_is_from": "the Materials Project"}], "energy_above_that_mixture_meV_per_atom": -9}, "structure": {"cell": {"a": 4.226, "b": 5.974, "c": 12.667}, "sites": [["Ni", "2a", 0, 0, 0], ["Rh", "4h", 0, 0.2465, 0.5], ["Rh", "8l", 0, 0.2526, 0.1682], ["Ga", "2d", 0.5, 0, 0.5], ["Ga", "4i", 0, 0, 0.3323], ["Ga", "4j", 0.5, 0, 0.1609]], "relaxed_in": "r²SCAN", "before_relaxation": {"source": "a calculated one from the Alexandria database", "space_group": "Immm", "cell": {"a": 4.264, "b": 6.062, "c": 12.816}, "sites": [["Ni", "2a", 0, 0, 0], ["Rh", "4h", 0, 0.2445, 0.5], ["Rh", "8l", 0, 0.2518, 0.1683], ["Ga", "2d", 0.5, 0, 0.5], ["Ga", "4i", 0, 0, 0.3322], ["Ga", "4j", 0.5, 0, 0.159]]}}, "notes_on_the_results": {"notes": ["The relaxed crystal is itself among the listed phases, one from Alexandria."]}, "run_times": {"relaxation_and_ground_state": ["The learned potential PET-OMat, first guess at the structure, which DFT may not use (12 atoms): 7 s on 4 vCPUs (Intel Xeon).", "r²SCAN single point, 5 runs (12 atoms): from 12 s (192 k-points, light settings) to 3.6 min (540 k-points, spin-polarised) on 4 vCPUs, summing to 4.8 min.", "r²SCAN single point, 6 runs (spin-polarised): from 9 s (12 atoms, 288 k-points, light settings) to 47 s (24 atoms, 270 k-points) on 16 vCPUs (AMD EPYC), summing to 2.9 min.", "r²SCAN relaxation (12 atoms, 243 k-points, spin-polarised, 5 steps): 4 s on one H100 GPU.", "r²SCAN relaxation (24 atoms, 150 k-points, spin-polarised, 5 steps): 58 s on 16 vCPUs (AMD EPYC).", "r²SCAN single point with band energies (24 atoms, 270 k-points, bands at 150 k-points, spin-polarised): 85 s on 16 vCPUs (AMD EPYC).", "Together these used 1.7 vCPU-hours and 4 s of an H100."]}}